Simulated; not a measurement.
{"molecule": "SiH3(NSi2H6)", "what": "The cross section and rate for the ionisation of trisilylamine (TSA) by electrons, with its polarisability, in the gas", "formula": "H9NSi3", "ligands": {"NSi2H6": "disilylamido"}, "about": "Each species is calculated as one molecule in vacuum, in its lowest form found. Molecules are chosen to fill series, and some have never been made.", "series": ["The ions of SiH3X, in the gas", "The ions of SiHₙ(NSi2H6), in the gas"], "method": {"structure": "The lowest form found of the neutral, a singlet, from starts that the learned potential OrbMol-v2 proposed. It was relaxed in ωB97X-D3(BJ), in PySCF.", "cross_section": "The binary-encounter-Bethe (BEB) model of Kim and Rudd (Phys. Rev. A 50, 3954), a formula with no fitted constant, on the binding and kinetic energies of Hartree–Fock orbitals from PySCF 2.15.1. Those are in def2-TZVP. The level with the largest share (99%) of the orbital that ωB97X-D3(BJ)'s ion lacks is moved to ωB97M-V's vertical ionisation energy, as is any that lies above that, and the others keep Hartree–Fock's energies, which are often too deep. The rates depend strongly on those levels, so they're rougher than the peak. It's the total over all the ions that a collision gives, but leaves out excitation followed by autoionisation. Orbitals of like energies are listed together. Atoms beyond Ne have that basis uncontracted, and SBKJC core potentials, after Huo and Kim (Chem. Phys. Lett. 319, 576). Ionisation from those cores is left out.", "on_G₀W₀'s_levels": "The same sum, on ωB97X-D3(BJ)'s orbitals in that basis, with their binding energies from PySCF's G₀W₀ (density-fitted, by analytic continuation), and with no level moved. Each estimates a band of the photoelectron spectrum, without spin–orbit coupling, though beyond about 20 eV a real band often breaks up into satellites. Levels that DFT puts deeper than 40 eV only keep DFT's energies, and are marked so. A level's make-up is Löwdin's, in the free atoms' orbitals.", "dipole_and_polarisability": "ωB97M-V without its VV10 term, in PySCF, with all electrons in x2c-TZVPPall and diffuse functions. The polarisability is the electronic part alone, from the dipole in small static fields."}, "checks_against_measurements": ["On 13 measured peak cross sections of main-group molecules (etchants, CO2 and halides of Si, Ga, Ge and Sn), BEB on Hartree–Fock's levels is off by a mean of 1.54 Å² (20.6%), and it misses the limits that were set beforehand (20% in values, 50% in their differences, and 85% of those with the right sign). Its mean signed error is -9.8%, and its largest is 3.71 Å². Its differences between related molecules are 38% off, and 10 of the 11 that are clearly not zero have the right sign. On those 13, BEB on G₀W₀'s levels is off by 22.7%, and misses the limits too. On 7 more (alcohols, oxides of nitrogen and C2H2), which are too few to judge, the two are off by 12.5% and 20.6%, or 16.1% and 19.5% with a rough value for SiMe4.", "The rates, and the cross sections away from the peak, aren't checked.", "On 240 measured photoelectron bands up to 20 eV, of 50 small closed-shell molecules with no metal (matched in order), G₀W₀ is off by a mean of 0.24 eV (1.6%) and at most 1.0 eV, which passes the limit of 3% that was set beforehand. On 58 measured first bands of closed shells, many with heavy atoms, G₀W₀ is off by a mean of 0.15 eV (1.3%) and at most 0.5 eV, which passes the limit of 3% that was set beforehand. Radicals' aren't checked.", "On 16 measured polarisabilities (of hydrides, halides, three metallocenes and OsO4), ωB97M-V is off by a mean of 0.31 Å³ (3.6%), which passes the limit of 6% that was set beforehand, as do its trends. It had no case like this one, so this counts as unchecked."], "vertical_ionisation_energy_eV": {"ωB97M-V": 9.73, "PBE0-D3(BJ)": 9.44, "r²SCAN-D4": 9.3, "B2GP-PLYP-D3(BJ)": 9.75, "CCSD(T)": 9.86}, "Hartree–Fock_orbitals_[binding_eV,kinetic_eV,electrons]": [[10.9, 32.0, 2, "moved to the ionisation energy"], [12.8, 16.1, 2], [13.0, 21.2, 4], [13.2, 14.9, 4], [14.9, 20.1, 2], [15.1, 23.5, 4], [18.3, 14.1, 2], [20.3, 15.1, 4], [30.9, 45.0, 2], [422.8, 601.8, 2]], "BEB_cross_section_Å²": {"10 eV": 0.0371, "12 eV": 0.328, "15 eV": 1.63, "20 eV": 5.09, "30 eV": 10.0, "50 eV": 13.4, "70 eV": 13.8, "100 eV": 13.1, "200 eV": 9.91, "500 eV": 5.59, "1000 eV": 3.33}, "its_peak": {"eV": 66, "Å²": 13.8}, "BEB_rate_coefficient_for_Maxwellian_electrons_m³_per_s": {"kT = 2 eV": {"value": 2.6e-16, "with_the_methods'_highest_and_lowest_ionisation_energies": [2.5e-16, 3.1e-16]}, "kT = 3 eV": {"value": 2.4e-15, "with_the_methods'_highest_and_lowest_ionisation_energies": [2.4e-15, 2.6e-15]}, "kT = 5 eV": {"value": 1.8e-14, "with_the_methods'_highest_and_lowest_ionisation_energies": [1.7e-14, 1.8e-14]}, "kT = 10 eV": {"value": 9.7e-14, "with_the_methods'_highest_and_lowest_ionisation_energies": [9.7e-14, 1e-13]}}, "on_G₀W₀'s_levels": {"G₀W₀_levels_[binding_eV,kinetic_eV,electrons,make-up]": [[10.1, 33.2, 2, "57% N 2p, 38% H 1s"], [12.3, 16.2, 2, "65% H 1s, 32% Si 3p"], [12.4, 22.3, 4, "47% H 1s, 30% Si 3p"], [12.7, 14.9, 4, "60% H 1s, 37% Si 3p"], [13.9, 19.5, 2, "37% Si 3p, 32% N 2p"], [14.2, 23.1, 4, "32% N 2p, 31% H 1s"], [17.1, 15.5, 2, "50% H 1s, 34% Si 3s"], [18.7, 14.6, 4, "40% Si 3s, 28% H 1s"], [26.2, 44.6, 2, "61% N 2s"], [391.7, 601.4, 2, "100% N 1s", "DFT's"]], "BEB_cross_section_Å²": {"12 eV": 0.236, "15 eV": 2.05, "20 eV": 5.93, "30 eV": 11.2, "50 eV": 14.6, "70 eV": 14.9, "100 eV": 14.0, "200 eV": 10.6, "500 eV": 5.93, "1000 eV": 3.53}, "its_peak": {"eV": 64, "Å²": 15.0}, "BEB_rate_coefficient_for_Maxwellian_electrons_m³_per_s": {"kT = 2 eV": 2.8e-16, "kT = 3 eV": 2.8e-15, "kT = 5 eV": 2e-14, "kT = 10 eV": 1.1e-13}, "agreement": "Its first level, at 10.14 eV, is 4% above ωB97M-V's vertical ionisation energy. Its peak is 8% above that on Hartree–Fock's levels, and its rate at kT = 3 eV is 14% above theirs."}, "in_ωB97M-V": {"dipole_moment_D": 0.0, "mean_polarisability_Å³": 12.8}, "atoms_in_ωB97X-D3(BJ)_Å": "Si 0.000 0.000 0.000; H 1.150 -0.921 0.201; H -0.489 -0.124 -1.398; H -1.106 -0.388 0.914; Si -0.523 2.942 0.200; N 0.561 1.602 0.333; Si 2.207 1.863 0.796; H -1.846 2.401 -0.211; H -0.666 3.654 1.497; H -0.055 3.921 -0.816; H 3.146 1.406 -0.261; H 2.379 3.325 1.007; H 2.537 1.143 2.053", "run_times": ["ωB97X-D3(BJ) relaxations of a neutral species, with its vibrations, and its single points in four functionals and with spin–orbit coupling, and its ions at that structure, its Hartree–Fock orbitals and its dipole in small fields, in PySCF (13 atoms): 329 s on 4 vCPUs (Intel Xeon).", "ωB97X-D3(BJ) single points of a neutral and its cation, with the neutral's Hartree–Fock orbitals and G0W0 levels, in PySCF (13 atoms): 58 s on 4 vCPUs (Intel Xeon)."]}